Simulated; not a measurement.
{"formula": "Sr3PtAu3", "space_group": "C2/m", "property": "orbital make-up of the electronic states", "method": {"name": "r²SCAN, with Löwdin's projections of the states", "program": "our DFT code", "known_error": "In our tests on 61 crystals, our DFT code and VASP agreed within 0.05 eV on a centre and 1 point on a share nine times in ten, but another choice of orbitals often changes a share by 10 to 60% of itself, and typically moves a centre by 0.1 eV, or by 0.3 for an early metal's d and 0.7 for a metal's p."}, "notes": ["Our DFT code projects the states on free atoms' orbitals, made orthogonal by Löwdin's method, and our own script averages over energy, so counts and shares are approximate.", "A shell's centre is the mean energy of the middle 80% of its filled states, over all its element's atoms, and its marks are the means around their 10% and 90% points. Its count includes its share of the bonds, so a formally empty shell has one too.", "Energies are from the Fermi level, and states are counted down to −12 eV. A shell may have gaps between its marks, so its centre is a mean and needn't be a level. Weight in a distant band can pull a mark far out, and the centre too.", "Densities of states are of both spins, and are converged to about 5%, except beside narrow peaks and in dips. Those at the Fermi level are averaged over about 0.1 eV, so beside a steep edge they take in its tail.", "The empty d shell of Sr is projected on for the shares, and not for the counts.", "The d shell of Sr is wide enough to take in part of the neighbours' states, so its weight at the Fermi level can be too high.", "These states are calculated without spin–orbit coupling, which would split Au 5d and Pt 5d."], "caution": "Some of these results are doubtful; see the notes after them.", "values": {"filled_shells": {"Pt 5d": {"electrons_per_atom": 9.5, "centre_eV": -2.54, "lower_mark_eV": -4.8, "upper_mark_eV": -1.6}, "Au 5d": {"electrons_per_atom": 9.8, "centre_eV": -4.64, "lower_mark_eV": -5.5, "upper_mark_eV": -3.4}}, "states_at_the_fermi_level_per_eV_per_atom": 0.37, "mean_states_per_eV_per_atom_in_ranges_from_the_fermi_level": {"−1.5 to 0 eV": 0.34, "−0.3 to 0 eV": 0.34, "0 to 0.3 eV": 0.47, "0 to 1.5 eV": 0.6}, "shares_at_the_fermi_level_percent": {"Sr 4d": 46, "Pt 5d": 8, "Au 5d": 6, "the rest": 41}, "states_at_the_fermi_level_per_eV_per_atom_of_its_element": {"Sr 4d": 0.4, "Pt 5d": 0.2, "Au 5d": 0.049}}, "structure": {"cell": {"a": 11.445, "b": 4.381, "c": 16.377, "beta": 110.23}, "sites": [["Sr", "4i", 0.0752, 0, 0.4046], ["Sr", "4i", 0.1001, 0, 0.9218], ["Sr", "4i", 0.2574, 0, 0.2336], ["Pt", "4i", 0.2487, 0, 0.6342], ["Au", "4i", 0.3825, 0, 0.4415], ["Au", "4i", 0.3849, 0, 0.9247], ["Au", "4i", 0.4639, 0, 0.7717]], "relaxed_in": "r²SCAN", "starting_structure": "a calculated one from the Alexandria database"}, "ground_state": {"method": "r²SCAN", "program": "our DFT code", "energy_above_hull_meV_per_atom": 32, "magnetic_order": "none"}, "notes_on_the_results": {"notes": ["Within 1.5 eV of the Fermi level the density of states, per eV and atom and averaged over about 0.1 eV, is highest (0.75) at +1.40 eV. Within 1.5 eV of the Fermi level it is lowest (0.26) at −0.60 eV.", "The rest of the states lies in shells that aren't named, such as most elements' outer s, or in no orbital, as between the atoms. At the Fermi level it is so large that the named shells are a poor description. Most metals' empty p shells aren't projected on, so their neighbours' counts and shares take in part of that weight."]}, "run_times": {"this_property": ["Our DFT code, r²SCAN single point with density of states, 2 runs (14 atoms, 9×9×9 k-mesh, 16×16×16 k-mesh for the density of states): 7.7 to 12 min each on 16 vCPUs (Intel Xeon).", "Of these, the runs added for the analysis of the shells (methods run: r²SCAN) used 3.2 vCPU-hours.", "Of these, the runs added for the analysis of the Fermi level (methods run: r²SCAN) used 2.1 vCPU-hours.", "A calculation may also rest on runs that weren't added for it."]}}